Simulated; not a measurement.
{"formula": "RbTl2TcBr8", "space_group": "P2/m", "property": "effective masses", "method": {"name": "r²SCAN+rVV10 without spin–orbit coupling or phonons, as the bare bands' conductivity masses, averaged over each edge's carriers at 300 K", "program": "The DFT code and BoltzTraP2 26.3.1", "known_error": "Our tests don't cover masses that fail their checks, or that are from a gap under 0.1 eV."}, "notes": ["Carrier masses, by BoltzTraP2 on the DFT code's bands in r²SCAN+rVV10 without spin–orbit coupling, whose gap is 0.08 eV. They are averaged over the carriers in all of a band edge's valleys at 300 K, with one relaxation time. The figures in these notes are only a guide, and aren't given as values.", "The remaining notes are on the crystal's structure and ground state.", "Without a U, the gap in r²SCAN+rVV10 of a compound with moments on an open d shell can be several times too narrow.", "r²SCAN+rVV10 can choose the wrong magnetic order, or give one to a crystal that really has none."], "caution": "Some of these results are doubtful; see the notes after them.", "structure": {"cell": {"a": 6.219, "b": 9.536, "c": 7.29, "beta": 113.97}, "sites": [["Rb", "1a", 0, 0, 0], ["Tl", "2k", 0, 0.2434, 0.5], ["Tc", "1b", 0, 0.5, 0], ["Br", "2m", 0.3155, 0, 0.6957], ["Br", "2n", 0.2312, 0.5, 0.7901], ["Br", "4o", 0.2653, 0.3129, 0.2226]], "relaxed_in": "r²SCAN+rVV10", "starting_structure": "a calculated one from the Alexandria database"}, "values": {"electron_mass_mₑ": null, "hole_mass_mₑ": null}, "ground_state": {"method": "r²SCAN+rVV10", "program": "dft", "energy_above_hull_meV_per_atom": 103, "magnetic_order": "antiferromagnetic", "kind_of_order_is_decided_in_this_method": false}, "notes_on_the_results": {"notes": ["Electrons: 1.80 mₑ along b, 8.20 at 6° from [10−1] and 18.2 at 4° from [101], with a harmonic mean of 4.10. Their density-of-states mass, with all bands and valleys, is 3.43 mₑ. At the edge's own wavevector, the next band of its spin lies 0.90 eV higher. Among the states within 0.1 eV of the edge, that vertical distance falls to about 0.68 eV.", "Holes: 0.65 mₑ along c, 0.67 along b and 35.8 normal to the bc plane, with a harmonic mean of 0.98. Their density-of-states mass, with all bands and valleys, is 2.82 mₑ. At the edge's own wavevector, the next band of its spin lies 0.26 eV lower. Among the states within 0.1 eV of the edge, that vertical distance falls to about 0.02 eV.", "The magnetic cell is twice as large as the crystal's primitive cell. That folds the bands, so the next band can be the same one, brought from another wavevector.", "With a gap under 0.1 eV the masses are unsure, since a slight error in the levels could close it, or change a light mass greatly.", "The remaining notes are on the crystal's structure and ground state.", "The crystal's strongest bonds, judged by their lengths, formed layers before its relaxation, and now form a three-dimensional network.", "The magnetic order is undecided, since the lowest states are too close to rank with confidence."]}, "run_times": {"this_property": ["r²SCAN+rVV10 single point with band energies, 6 runs (24 atoms, 128 k-points, spin-polarised): from 23 s (bands at 26 k-points) to 3.2 min (bands at 259 k-points) on 16 vCPUs, summing to 9.9 min.", "BoltzTraP2, band interpolation and Boltzmann transport (24 atoms, 6 bands, 688 irreducible k-points): 12 s on 4 vCPUs (AMD EPYC).", "Together these used 2.6 vCPU-hours."]}}